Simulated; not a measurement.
{"material": "amorphous Si₇₁Al₂₉ oxynitride with 5% N", "family": "silicate glasses and oxynitrides", "design": {"base": "Si", "second": "Al", "second_percent": 29, "third": null, "third_percent": 0, "fourth": null, "fourth_percent": 0, "nitrogen": 5}, "nominal_atomic_percent": {"Al": 10.32, "N": 3.22, "O": 61.19, "Si": 25.27}, "method": "One cell of this glass, which learned potentials quenched from the melt and DFT then relaxed. One cell's values scatter about the glass's. Springs kept the hot anions from pairing. So fast a quench leaves more disorder than a real glass has, and the composition may really crystallise or unmix. VASP then calculated the cells in r²SCAN+rVV10 at one k-point, without spin. A cell counts as relaxed if no force is over 0.15 eV/Å. A learned potential proposes how the ions follow a strain or a field, and directions in which it slides are pinned. That can leave one cell's modulus a fifth too high. The moduli are Voigt's averages, an upper bound. Neighbours are counted within 1.32 times the cation's usual distance to its three nearest anions, and their means are over the cations. The mean bond length averages each kind of bond's median. The formation energy is from the elements' crystals and molecules, whose runs had their own cutoff and k-meshes, with no correction. The electrons' responses are plain r²SCAN's. The spectrum is of independent electrons on a finer mesh, with the empty bands raised by HSE06's shift. Tauc's line is fitted where α is 30,000 to 200,000 per cm, and no gap is given where it ends well below the cells' lowest transitions. The index is at 633 nm, from ε∞ in a finite field, with that spectrum's dispersion.", "check_against_measurements": {"summary": "Against measurements on dense films and bulk glasses of oxides and oxynitrides, this method's mean error, and its root-mean-square error in a change, were: density 1% low and 5% (45 cases); Young's modulus 18% low and 21% (29 cases); index 1% high and 3% (34 cases); dielectric constant κ 3% low and 37% (76 cases); Tauc gap 13% low and 23% (31 cases, and 1 with no value). Over amorphous materials of all sorts, they were 1% high and 2% for 50 bond lengths, and 1% high and 13% for 53 coordination numbers. No formation energy or thermal conductivity was compared.", "properties": {"density": {"bar": "met", "least_change_taken_as_resolved": "12%"}, "Young's modulus": {"bar": "missed, with an error in a change of 21% (23% among films), against a bar of 11% and 64% for predicting no change", "least_change_taken_as_resolved": "26%"}, "refractive index": {"bar": "missed, with an error in a change of 4.1% among films, against a bar of 3.5% and 19% for predicting no change", "least_change_taken_as_resolved": "7%"}, "dielectric constant κ": {"bar": "missed, with an error in a change of 37% (45% among films), against a bar of 15% and 90% for predicting no change", "least_change_taken_as_resolved": "57%"}, "Tauc gap": {"bar": "missed, with an error in a change of 23%, against a bar of 9% and 39% for predicting no change", "least_change_taken_as_resolved": "26%"}, "mean bond length": {"bar": "missed, with an error in a change of 2.7% among films, against a bar of 2% and 22% for predicting no change", "least_change_taken_as_resolved": "4%"}, "mean coordination number": {"bar": "missed, with an error in a change of 13% (15% among films), against a bar of 10% and 69% for predicting no change", "least_change_taken_as_resolved": "17%"}}}, "atoms_in_the_cell": {"Al": 10, "N": 4, "O": 61, "Si": 26}, "density_g_per_cm3": 2.465, "youngs_modulus_gpa": 85.712, "mean_coordination": 4.028, "mean_bond_length_angstrom": 1.666, "formation_energy_ev_per_atom": -2.852, "static_dielectric_constant": 4.702, "refractive_index": 1.544, "tauc_gap_ev": 6.494, "bulk_modulus_gpa": 51.528, "shear_modulus_gpa": 35.048, "electronic_dielectric_constant": 2.354, "hse06_gap_between_levels_at_gamma_ev": 5.315, "failures": [], "structure_from_the_learned_potential": {"cubic_cell_side_angstrom": 11.122, "positions_angstrom": {"Al": [[5.786, 9.094, 10.7], [7.067, 10.067, 5.096], [2.316, 7.557, 6.165], [4.799, 10.559, 1.43], [9.241, 9.884, 7.51], [7.152, 1.187, 0.655], [4.095, 5.732, 4.026], [0.45, 5.243, 1.2], [7.408, 6.681, 0.994], [1.743, 2.258, 1.334]], "N": [[5.715, 8.974, 8.849], [5.462, 6.782, 3.399], [3.834, 1.752, 9.709], [5.074, 3.311, 7.566]], "O": [[3.278, 8.032, 9.403], [3.466, 4.832, 2.666], [6.488, 4.401, 9.562], [10.482, 10.68, 10.418], [4.189, 1.003, 1.372], [8.054, 10.83, 3.892], [2.664, 6.908, 4.433], [6.863, 5.369, 7.126], [7.142, 8.382, 4.857], [0.859, 6.343, 2.498], [5.87, 2.624, 0.225], [3.932, 0.838, 7.218], [4.171, 4.779, 5.456], [1.436, 1.747, 2.948], [9.832, 0.502, 8.195], [1.113, 8.897, 5.649], [8.968, 4.229, 6.123], [7.495, 10.137, 6.921], [4.321, 2.113, 5.083], [10.798, 3.407, 4.285], [0.414, 10.749, 4.05], [9.912, 1.476, 2.692], [1.985, 5.276, 0.361], [1.66, 1.169, 0.02], [10.163, 5.54, 0.278], [7.916, 7.346, 2.483], [10.674, 9.897, 1.64], [3.215, 3.141, 0.834], [1.512, 9.168, 0.028], [6.491, 3.607, 5.251], [5.835, 7.745, 0.772], [10.201, 7.148, 6.205], [7.122, 4.949, 1.021], [10.392, 8.375, 3.787], [1.282, 6.958, 7.441], [7.404, 1.609, 2.283], [4.094, 9.663, 0.037], [8.12, 10.205, 9.209], [7.71, 5.859, 4.622], [10.652, 2.447, 6.69], [1.129, 1.709, 8.673], [9.738, 9.799, 5.864], [0.849, 0.186, 6.621], [5.536, 10.877, 5.328], [0.353, 3.463, 1.651], [8.669, 1.996, 4.84], [8.438, 1.31, 10.603], [1.656, 8.863, 2.891], [10.386, 8.057, 10.876], [10.402, 8.771, 8.187], [8.106, 6.999, 10.559], [3.366, 7.315, 1.871], [6.339, 10.673, 0.433], [2.913, 10.882, 5.067], [4.658, 5.028, 0.178], [3.854, 8.03, 6.83], [6.106, 0.707, 8.547], [2.451, 10.589, 9.244], [4.895, 9.383, 2.644], [10.167, 6.304, 8.864], [4.883, 6.206, 8.475]], "Si": [[4.896, 7.823, 2.218], [2.056, 7.299, 2.889], [6.113, 4.337, 11.117], [4.804, 1.726, 8.26], [3.326, 4.838, 1.076], [11.046, 9.423, 0.144], [10.847, 7.26, 7.749], [6.646, 10.295, 8.31], [0.177, 9.498, 3.038], [0.095, 1.242, 7.538], [4.963, 3.428, 5.793], [1.377, 10.541, 5.324], [9.201, 0.221, 9.758], [2.789, 9.326, 10.207], [9.68, 6.68, 10.386], [4.286, 2.071, 0.19], [0.005, 2.492, 2.998], [9.753, 3.011, 5.47], [5.759, 4.851, 8.182], [8.464, 1.169, 3.427], [7.499, 4.783, 5.761], [2.231, 1.02, 9.655], [4.477, 7.791, 8.295], [7.091, 7.143, 3.858], [10.477, 8.489, 5.376], [4.22, 0.57, 5.618]]}}, "structure_relaxed_by_dft": {"cubic_cell_side_angstrom": 11.103, "positions_angstrom": {"Al": [[5.781, 9.084, 10.687], [7.064, 10.048, 5.085], [2.314, 7.536, 6.147], [4.798, 10.552, 1.445], [9.226, 9.866, 7.502], [7.141, 1.195, 0.653], [4.082, 5.725, 4.016], [0.45, 5.237, 1.188], [7.387, 6.672, 0.996], [1.752, 2.238, 1.348]], "N": [[5.702, 8.961, 8.838], [5.461, 6.763, 3.388], [3.832, 1.741, 9.692], [5.065, 3.303, 7.551]], "O": [[3.271, 8.009, 9.401], [3.447, 4.839, 2.652], [6.488, 4.397, 9.543], [10.472, 10.654, 10.386], [4.183, 1.016, 1.391], [8.049, 10.804, 3.874], [2.656, 6.903, 4.423], [6.843, 5.369, 7.107], [7.142, 8.361, 4.862], [0.851, 6.337, 2.488], [5.864, 2.62, 0.219], [3.93, 0.822, 7.2], [4.17, 4.778, 5.445], [1.433, 1.746, 2.964], [9.819, 0.504, 8.176], [1.106, 8.867, 5.636], [8.956, 4.22, 6.132], [7.482, 10.122, 6.903], [4.311, 2.109, 5.068], [10.769, 3.43, 4.267], [0.393, 10.736, 4.056], [9.887, 1.491, 2.673], [1.981, 5.299, 0.34], [1.671, 1.14, 0.042], [10.127, 5.52, 0.285], [7.911, 7.348, 2.474], [10.638, 9.886, 1.638], [3.199, 3.143, 0.824], [1.509, 9.146, 0.04], [6.486, 3.599, 5.237], [5.824, 7.732, 0.774], [10.166, 7.118, 6.194], [7.116, 4.937, 1.03], [10.365, 8.353, 3.779], [1.28, 6.921, 7.414], [7.372, 1.621, 2.285], [4.091, 9.659, 0.048], [8.112, 10.181, 9.191], [7.714, 5.843, 4.603], [10.66, 2.432, 6.658], [1.132, 1.708, 8.67], [9.714, 9.78, 5.854], [0.861, 0.161, 6.631], [5.529, 10.853, 5.302], [0.378, 3.462, 1.641], [8.657, 1.989, 4.837], [8.424, 1.316, 10.583], [1.642, 8.86, 2.881], [10.359, 8.035, 10.859], [10.391, 8.748, 8.167], [8.074, 6.989, 10.536], [3.357, 7.322, 1.864], [6.332, 10.664, 0.435], [2.907, 10.855, 5.044], [4.658, 5.024, 0.178], [3.842, 8.021, 6.82], [6.108, 0.713, 8.53], [2.448, 10.559, 9.224], [4.901, 9.373, 2.653], [10.138, 6.281, 8.85], [4.869, 6.19, 8.463]], "Si": [[4.889, 7.815, 2.222], [2.047, 7.297, 2.88], [6.111, 4.328, 11.097], [4.797, 1.719, 8.242], [3.313, 4.837, 1.06], [11.022, 9.402, 0.146], [10.826, 7.23, 7.734], [6.635, 10.277, 8.292], [0.159, 9.49, 3.037], [0.108, 1.236, 7.529], [4.956, 3.421, 5.779], [1.372, 10.513, 5.318], [9.189, 0.225, 9.738], [2.787, 9.308, 10.203], [9.65, 6.66, 10.369], [4.277, 2.069, 0.192], [0.002, 2.504, 2.989], [9.743, 3.01, 5.461], [5.746, 4.84, 8.166], [8.445, 1.172, 3.419], [7.493, 4.776, 5.749], [2.231, 1.011, 9.648], [4.467, 7.776, 8.287], [7.088, 7.131, 3.851], [10.447, 8.464, 5.37], [4.211, 0.565, 5.598]]}}, "run_times": ["melt and quench on the learned potential PET-MAD-S 1.6 (with VASP's single points, to correct its pressure), 6 runs (96 to 104 atoms): 5,359 to 6,690 s each on 4 vCPUs (AMD EPYC).", "r²SCAN+rVV10 relaxation in VASP, 6 runs (96 to 104 atoms): 336 to 793 s each on 16 vCPUs (AMD EPYC).", "r²SCAN response to a field in VASP, 4 runs (96 to 104 atoms): 1,276 to 1,580 s each on 16 vCPUs (AMD EPYC).", "r²SCAN response to a field in VASP (again, by damped steps, as the Born charges had missed their sum rule), 2 runs (101 atoms): 1,974 to 2,519 s each on 16 vCPUs (AMD EPYC).", "r²SCAN+rVV10 force constants in VASP, 4 runs (96 to 104 atoms): 388 to 665 s each on 16 vCPUs (AMD EPYC, Intel Xeon).", "r²SCAN+rVV10 elastic constants in VASP, 5 runs (96 to 104 atoms): 566 to 1,041 s each on 16 vCPUs (AMD EPYC, Intel Xeon).", "HSE06 levels in VASP, 4 runs (96 to 104 atoms): 95 to 304 s each on 16 vCPUs (AMD EPYC, Intel Xeon).", "r²SCAN optical spectrum in VASP, 4 runs (96 to 104 atoms): 477 to 867 s each on 16 vCPUs (AMD EPYC).", "r²SCAN+rVV10 elastic constants in VASP, with no result: 765 s on 16 vCPUs (AMD EPYC)."]}